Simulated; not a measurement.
{"formula": "SrPd5", "space_group": "P6/mmm", "property": "pair of antisites", "of": {"defect": "Pd and Sr on each other's sites", "charge": 0}, "method": {"name": "r²SCAN supercell, relaxed in a fixed cell", "program": "dft", "known_error": "It wasn't checked against measurement; in our tests larger cells changed it by up to 0.52 eV, and may change it by more where the two atoms aren't neighbours or leave their sites."}, "notes": ["Two nearby atoms of unlike elements, from among Pd and Sr, were exchanged in a supercell of 54 atoms that repeats every 9.4 Å, and all atoms were relaxed in the fixed cell.", "An element's sites are numbered in the order in which the structure lists them."], "structure": {"cell": {"a": 5.405, "c": 4.399}, "sites": [["Sr", "1a", 0, 0, 0], ["Pd", "2c", "1/3", "2/3", 0], ["Pd", "3g", 0.5, 0, 0.5]], "relaxed_in": "r²SCAN", "starting_structure": "a measured one from the Crystallography Open Database"}, "values": {"energy_to_exchange_two_nearby_atoms_eV": 3.31}, "ground_state": {"method": "r²SCAN", "program": "dft", "energy_above_hull_meV_per_atom": 0, "magnetic_order": "none"}, "notes_on_the_results": {"notes": ["The cheapest pair that stays exchanged is Pd2–Sr (5.17 Å), whose exchange takes 3.31 eV.", "The mean distance to the atoms that were nearest to each site goes from 2.70 to 2.98 Å with Sr on Pd2's site (8 Pd) and from 3.36 to 3.38 Å with Pd on Sr's site (18 Pd, which end at 2.69 to 4.37 Å). Those atoms are each site's nearest before the swap, and needn't be so afterwards. The distances that shorten by 0.4 Å or more, to under 3.6 Å, are 3 Pd–Pd from 3.48 to 2.72 Å and 2 Pd–Pd from 3.48 to 2.99 Å. One Pd atom moves by 1.0 Å.", "The final run's finer k-points raised the swap's energy by 0.08 eV, which is included. One Sr lies 7.0 Å away, about as far as the supercell reaches, yet its bond to one Pd, which is 4.4 Å from the defect, goes from 3.48 to 3.64 Å. So the distortion may be that of the defect and its copies together, and a lone one's may differ. A learned potential (PET-OMat) gave DFT its first guesses. It also pushed the atoms around this pair to look for other minima, and the lowest that it reached in that way led DFT to the form that counts. Also relaxed: Pd2–Sr (5.17 Å) from its first guess, 0.04 eV higher; Pd1–Sr (5.39 Å) from its first guess, 0.53 eV higher; Pd1–Sr (5.39 Å) from a pushed guess, 0.57 eV higher. Part of that comparison is only on the relaxation's coarser k-points. Pd2–Sr (3.48 Å) and Pd1–Sr (3.12 Å) don't count, since on relaxing one of the two atoms goes back to its own site. But the exchange of Pd2–Sr (3.48 Å) then leaves another defect, with an atom of Pd 2.7 Å from the nearest Pd site. That takes only about 2.0 eV, on the relaxation's k-points and with no further check, so the crystal may disorder more easily than its swap suggests."]}, "run_times": {"this_property": ["The learned potential PET-OMat, relaxations of a supercell with an antisite pair, 2 runs (54 atoms, 2 defect positions): 27 to 51 s each on 16 vCPUs.", "r²SCAN relaxation in a fixed cell, 7 runs (54 atoms, 18 k-points): from 52 s (4 steps) to 3.0 min (17 steps) on 16 vCPUs (AMD EPYC), summing to 9.6 min.", "r²SCAN single point, 14 runs (54 atoms): from 66 s (18 k-points, spin-polarised) to 4.1 min (180 k-points) on 16 vCPUs, summing to 27 min.", "r²SCAN single point, 2 runs (6 atoms): 6 s (162 k-points) and 11 s (1,620 k-points) on 4 vCPUs (AMD EPYC).", "Together these used 10 vCPU-hours.", "Its runs, timed or not, include those on the perfect crystal."]}}